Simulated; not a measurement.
{"formula": "CaV2O5", "space_group": "Pmmn", "property": "core-level binding energy in X-ray photoemission", "of": {"line": "Ca 2p3/2"}, "method": {"name": "r²SCAN+U (U = 1 eV on V) without the valence electrons' spin–orbit coupling, with a core electron taken out of one atom in a supercell of 64 atoms, and the valence electrons relaxed (ΔSCF)", "program": "dft", "known_error": "We have set no line with a U against a measurement. Without one, r²SCAN's own energies in crystals with a gap were usually too high, by up to 1.3 eV for a 1s line and 3.8 for others."}, "notes": ["The spins were started in the crystal's antiferromagnetic order.", "Counted from the valence band's top, an energy tells as much of that top as of the atom's charge, and a spectrum that is counted from the Fermi level would lie higher.", "The energies are the calculation's own, with no measured line to set their scale. In the supercell, the DFT code's search for a lower state of the electrons was off. Satellites, vibrations and surfaces are left out.", "The remaining notes are on the crystal's structure and ground state.", "r²SCAN+U can choose the wrong magnetic order, or give one to a crystal that really has none.", "A U can give moments to a compound with one d electron that really has none, as it does the metal SrVO₃, and VO₂, whose ions really pair."], "values": {"binding_energy_from_the_valence_band_top_eV": 347.81, "counted_from": "the valence band's top"}, "structure": {"origin_choice": 2, "cell": {"a": 3.57, "b": 11.334, "c": 4.943}, "sites": [["Ca", "2a", 0.25, 0.25, 0.1525], ["V", "4e", 0.25, 0.5966, 0.3878], ["O", "2b", 0.25, 0.75, 0.5463], ["O", "4e", 0.25, 0.0745, 0.4644], ["O", "4e", 0.25, 0.6242, 0.0601]], "relaxed_in": "r²SCAN+U (U = 1 eV on V)", "starting_structure": "a calculated one from the Materials Project"}, "ground_state": {"method": "r²SCAN+U", "program": "dft", "energy_above_hull_meV_per_atom": 0, "magnetic_order": "antiferromagnetic"}, "notes_on_the_results": {"notes": ["The same calculation in plain r²SCAN gives 348.26 eV.", "The hole leaves the supercell charged. The DFT code adds 0.48 eV for its periodic images, with the electrons' permittivity of 4.1 to 4.8 that it gives in PBEsol+U."]}, "run_times": {"this_property": ["r²SCAN+U single point (16 atoms, 64 k-points, spin-polarised): 17 s on 4 vCPUs (AMD EPYC).", "PBEsol+U DFPT permittivity and Born charges with their ground state (16 atoms, 100 k-points, 400-point k-mesh for the field's response in a reduced basis, spin-polarised): 4.2 min on 16 vCPUs (Intel Xeon).", "pydefect, image-charge correction: 2 s on 4 vCPUs (AMD EPYC).", "r²SCAN+U ΔSCF core-level binding energy from a ground state and a core-hole run (64 atoms, 16 k-points, spin-polarised): 2.2 min on 16 vCPUs (AMD EPYC).", "r²SCAN single point (16 atoms, 64 k-points, spin-polarised): 26 s on 4 vCPUs (AMD EPYC).", "r²SCAN ΔSCF core-level binding energy from a ground state and a core-hole run (64 atoms, 16 k-points, spin-polarised): 2.0 min on 16 vCPUs (AMD EPYC).", "Together these used 2.3 vCPU-hours."]}}